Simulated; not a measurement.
{"property": "capture of carriers at a defect's level", "host": "α-Al₂O₃", "formula": "Al2O3", "space_group": "R-3c", "defect": "Cl on a site of O next to Cl on a site of O", "symbol": "Cl_O–Cl_O", "level": "(+1/0)", "series": ["Capture at the levels of Cl_O–Cl_O in α-Al₂O₃", "Capture at the (+1/0) level of Cl_O in α-Al₂O₃, alone and with a neighbouring defect"], "method": "Every value is calculated by DFT, and not measured, in our plane-wave PAW DFT code. Each is under its method's name: the screened hybrid HSE06; DD-r²SCAN, which is r²SCAN with a share of 1/ε∞ = 0.322 of unscreened exact exchange; the middle-range hybrid HISS; or plain r²SCAN, whose gap is too narrow. The cell has 190 sites, on r²SCAN's lattice, with one mean-value k-point and smooth cutoffs centred on 510 eV (HSE06 and HISS) and 540 eV (DD-r²SCAN and r²SCAN). Each charge's start came from a search of many sites, shapes and spins in r²SCAN and HSE06, on an earlier build. HSE06 relaxed those starts. To find two states that a downhill path joins, one charge's structure is then given the other charge and relaxed. Each method relaxed both states at those spins, and followed each along the line through the minima, with closed shells kept unpolarised. Lower electronic states were searched for at both minima's structures, and not at the other points. The points take a looser SCF tolerance than the default, which moved a test's energy by under 0.2 meV. Where the carrier leaves its orbital on the defect, the difference of the two curves is extended as a straight line. Levels have Kumagai and Oba's correction (Phys. Rev. B 89, 195205), and count from that method's own band edges. The ions beyond the cell are added, as a second vibration that a point charge displaces, to the relaxation energies, Huang–Rhys factors, light, barriers and cross-sections. Cross-sections follow Alkauskas, Yan and Van de Walle (Phys. Rev. B 90, 075202), on each method's anharmonic curves. All take HSE06's electron–phonon coupling with the bands within 26 meV of the edge, uncorrected for the cell's charge, and a point charge's Sommerfeld factor at HSE06's harmonic mean mass. That analysis is by our own code. There is no spin–orbit coupling, dispersion term, vibrational entropy or narrowing of the gap by vibrations.", "lab_check": {"result": "This kind missed most of the marks that were set before it was compared with measurements. Only its levels passed. The figures are HSE06's, mostly for Si, Ge and GaN, and no gate oxide or silicon nitride was checked.", "levels": "Passed in HSE06 and DD-r²SCAN, and missed in the other two. 55 of 57 were found, and missed by 0.13 eV on average (10% of the gap), and by up to 0.67. DD-r²SCAN's missed by 0.13, HISS's by 0.18 and r²SCAN's by 0.28. Differences within a host missed by 0.14 eV, which is 90% of their mean size, though those over 0.2 eV had the right sign in 93% of pairs. The only three in oxides (Ga₂O₃ and ZnO) were all about 0.4 eV too shallow (34 to 71% of their depth). HSE06's gaps of GaN and AlN are 8% too narrow, and the other hybrids' 5 to 16% too wide. Oxides' gaps may be further off.", "relaxation_energies": "Missed. 20 were too large by 0.17 eV on average (53% of the measured mean), as an offset and not a factor, and the other hybrids' were larger still. In GaN about 0.07 eV of that comes from how the measured ones are defined. Changes within a host were good to 28%, and those over 0.1 eV had the right sign in 96% of pairs. Ten phonon energies were 37% too low, largely as they leave out the ions beyond the cell.", "light": "Missed. All 16 energies were too low, by 0.45 eV on average (17%; DD-r²SCAN's missed by 12% and HISS's by 11%) and by up to 1.3 in ZnO, though changes over 0.2 eV within a host all had the right sign. Ten widths in GaN were within 11% on average, but their order was unreliable.", "cross_sections": "Missed badly. 30 of 44 got a value. The 16 that release under three times their relaxation energy were off by a median factor of 10, and by up to 10⁵. The other 14 were off by a median factor of about 6,000, and by up to 10¹⁰ or more, nearly all too low, as were all 7 at attractive centres.", "barriers": "Missed. The cross-sections' own had a value for only 11, which missed by 0.02 eV on average, or as much as their size. Of the 16 classical barriers on the curves, 8 were under 0.1 eV, and the rest were 0.12 to 2.3 eV. So a high barrier or a small cross-section here doesn't show that the real capture is slow."}, "known_error": "A random sample, of 69 levels of 25 defects, was repeated in HSE06 in a cell about twice as large, at one k-point. In gaps over 2 eV the levels moved by 0.3% of the gap on average, the relaxation energies by 1.5% of their mean and the barriers by 5% of theirs. In narrower gaps those were 1.3%, 7% and 27%, the last mostly in a few cases. Cross-sections typically moved under twofold, but at worst by over 10⁵ (in Ge). By the later, fuller set of those repeats, about one in nine distances between the minima, and one in seven Huang–Rhys factors, moved by 10% or more. Searching 26 crossings in all coordinates changed their barriers by about 20% of their mean, and lowered 5 by over 0.1 eV. In a small cell, VASP's HSE06 repeated 172 sums of the two relaxation energies to 0.3% of their mean in the wider gaps, and to 0.5% in the narrower. In one more it ended in another electronic state, and was 55% higher. A barrier that rests on an extended curve is rough. Searching 61 defects again, with three times the random moves, found a lower state at 7 of their 183 stable charges (4%).", "definitions": "Q is the mass-weighted distance along the straight line from the higher charge's minimum (x = 0) to the lower's (x = 1). A charge's relaxation energy is its energy at the other's structure above its own minimum. Its phonon energy is from the cell's curvature along Q about that minimum, and its Huang–Rhys factor counts the phonons in its relaxation. A barrier on the curves is the least classical energy at which the two states meet, with the carrier at its band's edge. Tunnelling or a crossing off the line can make a real activation energy far lower, and a repulsive centre's field adds to it. Marcus's is (released − λ)²/4λ, for the mean relaxation energy λ, where the two are within twofold. A capture is inverted if it releases more than the final charge's relaxation energy. Light's energies are vertical ones, between the level and that band's edge. They're given where they lie in the gap and both charges keep the carrier on the defect, and don't show that it glows. A width is at half height, for a Gaussian. It takes one vibration along the line for all those in the cell, and so is narrower than they would give wherever soft and stiff ones both take part. A cross-section is for direct capture by many phonons alone, into one final structure, and is the coefficient over √(3kT/m), with the density-of-states mass. It leaves out capture through excited or hydrogen-like states, other vibrations, Auger capture and light, so a real one can be far larger. The carrier is taken to be in its band, though many oxides trap holes by themselves. A host's atom between the sites, with an empty site beside it, has sometimes just swung aside by about 1 Å, with its bonds whole. A small v is a vacancy.", "notes_with_values_in_HSE06_unless_they_name_another_method": ["Some of these results are doubtful; see the notes after them."], "band_gap_eV": {"HSE06": 8.11, "DD-r²SCAN": 10.15, "HISS": 9.45, "r²SCAN": 7.15}, "level_above_valence_band_eV": {"HSE06": 6.89, "DD-r²SCAN": 8.23, "HISS": 7.73, "r²SCAN": 6.27}, "distance_between_the_minima_u½Å": {"HSE06": 1.78, "DD-r²SCAN": 1.9, "HISS": 1.95, "r²SCAN": 1.67}, "longest_move_of_an_atom_Å": {"HSE06": 0.2, "DD-r²SCAN": 0.21, "HISS": 0.22, "r²SCAN": 0.18}, "part_of_each_relaxation_energy_from_ions_beyond_the_cell_eV": 0.39, "states": [{"charge": 1, "net_spin_μB": 1, "structure_in_HSE06": "One Al lies between the sites, with 3 O at 1.78 to 1.80 Å. One Cl lies on a 4-fold site of O, with 3 Al at 2.13 to 2.31 Å, 1 Cl at 2.66 Å and 4 O at 2.67 to 2.72 Å. One Cl lies on a 4-fold site of O, with 3 Al at 2.13 to 2.28 Å, 4 O at 2.64 to 2.75 Å and 1 Cl at 2.66 Å. A 6-fold site of Al is empty, 1.15 Å from the Al, 1.93 Å from the Cl and 1.97 Å from the Cl.", "relaxation_energy_eV": {"HSE06": 1.84, "DD-r²SCAN": 1.99, "HISS": 2.03, "r²SCAN": 1.79}, "phonon_energy_meV": {"HSE06": 59, "DD-r²SCAN": 59, "HISS": 58, "r²SCAN": 62}, "Huang_Rhys_factor": {"HSE06": 28.0, "DD-r²SCAN": 30.0, "HISS": 32.0, "r²SCAN": 26.0}}, {"charge": 0, "net_spin_μB": 0, "structure_in_HSE06": "One Al lies between the sites, with 3 O at 1.82 to 1.84 Å. One Cl lies on a 4-fold site of O, with 3 Al at 2.12 to 2.30 Å, 1 Cl at 2.65 Å and 4 O at 2.67 to 2.72 Å. One Cl lies on a 4-fold site of O, with 3 Al at 2.12 to 2.28 Å, 4 O at 2.64 to 2.75 Å and 1 Cl at 2.65 Å. A 6-fold site of Al is empty, 1.30 Å from the Al, 1.93 Å from the Cl and 1.97 Å from the Cl.", "relaxation_is_a_rough_one_from_an_extended_curve_in": "r²SCAN", "relaxation_energy_eV": {"HSE06": 1.5, "DD-r²SCAN": 1.77, "HISS": 1.85, "r²SCAN": 1.42}, "phonon_energy_meV": {"HSE06": 63, "DD-r²SCAN": 63, "HISS": 62, "r²SCAN": 65}, "Huang_Rhys_factor": {"HSE06": 21.0, "DD-r²SCAN": 26.0, "HISS": 27.0, "r²SCAN": 19.0}}], "electron_capture": {"reaction": "Cl_O–Cl_O(+1) + e⁻ → Cl_O–Cl_O(0)", "centre": "attractive", "energy_released_eV": {"HSE06": 1.22, "DD-r²SCAN": 1.92, "HISS": 1.72, "r²SCAN": 0.88}, "barrier_rests_on_an_extended_curve_in": "DD-r²SCAN and r²SCAN", "barrier_on_the_curves_eV": {"HSE06": 0.02, "DD-r²SCAN": 0.0, "HISS": 0.0, "r²SCAN": 0.06}, "Marcus's_barrier_eV": {"HSE06": 0.03, "DD-r²SCAN": 0.0, "HISS": 0.01, "r²SCAN": 0.08}, "emitted_light_eV": {"DD-r²SCAN": 0.15}, "absorbed_light_that_frees_the_carrier_eV": {"HSE06": 3.06, "DD-r²SCAN": 3.9, "HISS": 3.74, "r²SCAN": 2.67}, "doubts_on_the_cross_section": "A value over 1.1e-13 cm² passes what s-wave scattering allows at 300 K, so it only shows that the capture is very fast.", "direct_multiphonon_cross_section_at_300_K_cm²": {"HSE06": 1.7e-12, "DD-r²SCAN": 2.7e-12, "HISS": 2.7e-12, "r²SCAN": 3.7e-13}, "its_range_among_the_hybrids_in_decades": 0.2, "in_HSE06": {"coupling_eV_per_u½Å": 0.28, "coupling_taken_at": "Cl_O–Cl_O(0)", "Sommerfeld_factor_at_300_K": 10.0, "coefficient_at_300_K_cm³_per_s": 3.2e-05, "cross_section_cm²": {"150 K": 3.5e-12, "450 K": 1.1e-12}, "its_activation_energy_near_300_K_eV": -0.03}}, "hole_capture": {"reaction": "Cl_O–Cl_O(0) + h⁺ → Cl_O–Cl_O(+1)", "centre": "neutral", "energy_released_eV": {"HSE06": 6.89, "DD-r²SCAN": 8.23, "HISS": 7.73, "r²SCAN": 6.27}, "barrier_on_the_curves_eV": {"HSE06": "over 2.5", "DD-r²SCAN": "over 2.5", "HISS": "over 2.5", "r²SCAN": "over 2.5"}, "Marcus's_barrier_eV": {"HSE06": "over 2.5", "DD-r²SCAN": "over 2.5", "HISS": "over 2.5", "r²SCAN": "over 2.5"}, "emitted_light_eV": {"HSE06": 5.05, "DD-r²SCAN": 6.24, "HISS": 5.7, "r²SCAN": 4.48}, "its_width_at_0_K_eV": {"HSE06": 0.86, "DD-r²SCAN": 0.88, "HISS": 0.88, "r²SCAN": 0.87}, "absorbed_light_that_frees_the_carrier_eV": {"DD-r²SCAN": 10.0}, "doubts_on_the_cross_section": "In HSE06 the capture releases over three times its relaxation energy, where one vibration gives far too little, and other routes usually take over.", "direct_multiphonon_cross_section_at_300_K_cm²": {"HSE06": "under 1e-24", "DD-r²SCAN": "under 1e-24", "HISS": "under 1e-24", "r²SCAN": "under 1e-24"}, "in_HSE06": {"coupling_eV_per_u½Å": 0.014, "coupling_taken_at": "Cl_O–Cl_O(0)", "Sommerfeld_factor_at_300_K": 1.0}}, "agreement_between_methods": {"the_level_lies": {"in the gap's upper half": "HSE06, DD-r²SCAN, HISS and r²SCAN"}, "the_lower_barrier_on_the_curves_is": {"the electron's": "HSE06, DD-r²SCAN, HISS and r²SCAN"}, "the_electron's_capture_is": {"not inverted": "HSE06, HISS and r²SCAN", "inverted": "DD-r²SCAN"}, "the_hole's_capture_is": {"inverted": "HSE06, DD-r²SCAN, HISS and r²SCAN"}, "range_of_λ_among_the_hybrids_as_percent_of_its_mean": 15}, "atoms_in_HSE06": {"orbital_that_takes_the_carrier": "By Löwdin's projections at x = 0.5 and one k-point, which can make like atoms differ, it has 33% on Al1 (mostly s), 20% on Al7 (mostly p), 8% on O5 (mostly p), 8% on O6 (mostly p) and 7% on O7 (mostly p), and 4% on the half of the atoms that is furthest from the defect.", "columns": "atom | place at x = 0, in Å from the defect's middle | move to x = 1, in Å | moments at x = 0 and 1, in μB", "nearest_atoms": ["Cl1 | -0.38 -1.30 0.90 | 0.00 0.01 0.00 | 0.00 0.00", "Cl2 | -0.33 1.36 0.91 | 0.01 0.00 0.00 | 0.00 0.00", "Al1 | 0.35 -0.05 -1.48 | 0.00 0.00 -0.15 | 0.31 0.00", "O1 | 1.32 1.42 -1.21 | 0.01 0.01 0.01 | 0.04 0.00", "O2 | 1.17 -1.62 -1.26 | 0.01 -0.01 0.01 | 0.04 0.00", "O3 | -1.43 0.09 -1.27 | -0.02 0.00 0.01 | 0.04 0.00", "Al2 | 0.48 -3.02 0.01 | 0.00 0.02 -0.01 | 0.00 0.00", "Al3 | 0.47 3.01 1.99 | 0.00 -0.01 0.00 | 0.00 0.00", "Al4 | -2.24 -1.40 1.96 | 0.01 0.00 0.00 | 0.00 0.00", "Al5 | -2.28 1.39 0.01 | 0.01 -0.01 -0.01 | 0.00 0.00", "O4 | 1.92 0.01 1.20 | 0.01 0.00 0.02 | 0.00 0.00", "Al6 | 0.55 0.03 2.54 | 0.00 0.00 -0.01 | 0.00 0.00", "O5 | -0.63 -1.51 -3.40 | -0.10 -0.16 -0.05 | 0.09 0.00", "O6 | 2.15 -0.12 -3.38 | 0.18 0.00 -0.04 | 0.09 0.00", "Al7 | 0.37 -0.01 -4.11 | 0.00 0.01 0.08 | 0.16 0.00", "O7 | -0.44 1.58 -3.39 | -0.08 0.16 -0.05 | 0.09 0.00", "Al8 | -2.03 -1.39 -4.70 | 0.00 -0.01 -0.01 | 0.01 0.00", "Al9 | 0.36 2.75 -4.68 | -0.01 0.01 -0.01 | 0.01 0.00"]}, "curves_in_HSE06": {"columns": "x | Q in u½Å | the cell's energy in eV above its own minimum, of Cl_O–Cl_O(+1) | of Cl_O–Cl_O(0). Brackets mark a point that the curve leaves out, as one charge's electrons are changing their state there or before it, and a dash one that wasn't obtained.", "points": ["-2.60 | -4.64 | 5.299 | –", "-1.25 | -2.23 | 1.137 | (2.484)", "-0.70 | -1.25 | 0.537 | (1.984)", "-0.32 | -0.56 | 0.126 | (1.565)", "0.00 | 0.00 | 0.000 | 1.104", "0.25 | 0.45 | 0.086 | 0.705", "0.50 | 0.89 | 0.351 | 0.343", "0.75 | 1.34 | 0.804 | 0.091", "1.00 | 1.78 | 1.447 | 0.000", "1.31 | 2.34 | 2.519 | 0.156", "1.61 | 2.87 | 3.813 | 0.610", "1.92 | 3.41 | 5.423 | 1.406", "2.24 | 3.98 | 7.394 | 2.606"]}, "host_crystal": {"primitive_cell_Å": ["-4.7596 0.0000 0.0000", "2.3798 -4.1219 0.0000", "-2.3798 1.3740 4.3321"], "supercell_matrix": [[-2, -3, -1], [0, 2, -1], [3, 0, -1]], "nearest_image_Å": 12.7, "means_over_directions_in_r²SCAN": {"optical_permittivity": 3.1, "static_permittivity": 10.1, "mean_longitudinal_optical_phonon_meV": 108}, "masses_of_one_band_and_valley_in_HSE06": {"electron": {"density_of_states": 0.38, "harmonic_mean": 0.38}, "hole": {"density_of_states": 2.1, "harmonic_mean": 0.9}}}, "notes_on_the_results": {"notes_with_values_in_HSE06_unless_they_name_another_method": ["Cl_O–Cl_O(+1) is never the lowest charge (a negative U), by at least 0.17 eV: +2 and 0 are equal at 7.06 eV from the valence band's edge."]}, "run_times": ["HSE06 relaxation and search for lower electronic states in our DFT code, 3 runs (190 atoms): 25 to 31 s each on one H100.", "HSE06 in our DFT code: both charges' relaxations, the points of both curves, and the searches for lower electronic states (190 atoms): 146 s on one H100.", "HSE06 relaxation of the perfect supercell, and band edges in the primitive cell, in our DFT code (190 atoms): 22 s on one H200.", "HSE06 electron–phonon couplings with the band edges in our DFT code (190 atoms): 103 s on one H100.", "DD-r²SCAN in our DFT code: both charges' relaxations, the points of both curves, and the searches for lower electronic states (190 atoms): 202 s on one H100.", "DD-r²SCAN relaxation of the perfect supercell, and band edges in the primitive cell, in our DFT code (190 atoms): 14 s on one H200.", "HISS in our DFT code: both charges' relaxations, the points of both curves, and the searches for lower electronic states (190 atoms): 192 s on one H100.", "HISS relaxation of the perfect supercell, and band edges in the primitive cell, in our DFT code (190 atoms): 28 s on one H200.", "r²SCAN in our DFT code: both charges' relaxations, the points of both curves, and the searches for lower electronic states (190 atoms): 836 s on 32 vCPUs (AMD EPYC 9755).", "r²SCAN relaxation of the perfect supercell, and band edges in the primitive cell, in our DFT code (190 atoms): 12 s on 32 vCPUs (AMD EPYC)."]}